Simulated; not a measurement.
{"formula": "Cs3Ac2NpSe6", "space_group": "C2/m", "property": "electric field gradients and quadrupole couplings", "method": {"name": "r²SCAN+rVV10", "program": "dft", "known_error": "In our tests on 74 crystals, none a known magnet or with a U, 83 quadrupole couplings lay typically 10% from the measured ones, but small ones can be far off, and in four salts with nearly degenerate d orbitals Fe's Mössbauer splittings were mostly 1.6 to 3 times too large."}, "notes": ["The gradients are for atoms at rest. Vzz is the tensor's principal value of largest size. A coupling is the size of eQVzz/h, for the isotope's tabulated quadrupole moment Q (Stone, IAEA, INDC(NDS)-0833, 2021). A site's number counts its element's sites in the structure's order.", "Spin–orbit coupling is left out, which can move the gradients at and beside Np. In our tests it moved some heavy elements' by next to nothing, and Bi's in Bi₂Se₃ by over half.", "We haven't compared a gradient at Ac with measurement, so the known error doesn't cover it.", "The remaining notes are on the crystal's structure and ground state.", "A partly filled 5f shell has several states in r²SCAN, and a calculation can end in one that is up to 0.1 eV per atom above the lowest, with another gap and another ranking of the magnetic orders.", "The ground state's moments on neptunium are the spins alone, without the orbital moments that spin–orbit coupling brings. The real moments on neptunium, and their order, may be quite different, or they may vanish.", "r²SCAN puts the filled 5f levels of neptunium too high and the empty ones too low, so the real gap may be much wider than r²SCAN's.", "With spin–orbit coupling a gap in r²SCAN+rVV10 is usually too narrow, so it needn't be nearer the real one than the gap without.", "r²SCAN+rVV10 can choose the wrong magnetic order, or give one to a crystal that really has none."], "caution": "The crystal's structure or ground state is in some doubt; see the notes after the results.", "structure": {"cell": {"a": 7.821, "b": 13.545, "c": 8.738, "beta": 107.34}, "sites": [["Cs", "2a", 0, 0, 0], ["Cs", "4g", 0, 0.3309, 0], ["Ac", "4h", 0, 0.1663, 0.5], ["Np", "2d", 0, 0.5, 0.5], ["Se", "4i", 0.2448, 0, 0.6969], ["Se", "8j", 0.2257, 0.3397, 0.6955]], "relaxed_in": "r²SCAN+rVV10", "starting_structure": "a calculated one from the Alexandria database"}, "values": {"sites": {"Cs1": {"Vzz_1e21_V_per_m2": -10.8, "asymmetry": 0.01, "Vzz_axis": "at 41° to its shortest bond (to Se)", "isotope": "133Cs", "quadrupole_coupling_size_MHz": 0.893, "highest_NQR_line_MHz": 0.191}, "Cs2": {"Vzz_1e21_V_per_m2": -10.5, "asymmetry": 0.03, "Vzz_axis": "at 41° to its shortest bond (to Se)", "isotope": "133Cs", "quadrupole_coupling_size_MHz": 0.867, "highest_NQR_line_MHz": 0.186}, "Ac": {"Vzz_1e21_V_per_m2": 12.4, "asymmetry": 0.05}, "Np": {"Vzz_1e21_V_per_m2": null}, "Se1": {"Vzz_1e21_V_per_m2": 1.72, "asymmetry": 0.14}, "Se2": {"Vzz_1e21_V_per_m2": 1.65, "asymmetry": 0.06}}}, "ground_state": {"method": "r²SCAN+rVV10", "program": "dft", "energy_above_hull_meV_per_atom": 6, "magnetic_order": "antiferromagnetic"}, "notes_on_the_results": {"notes": ["In 10²¹ V/m², Vzz comes out as +8.82 (asymmetry 0.28) at Np. That isn't given as a value, since the f shell may be partly filled, and this calculation can't be relied on for which of its orbitals are filled.", "The gradients are those of the magnetic state, whose order, uneven filling of the orbitals or slight distortion can give a site a gradient or an asymmetry that the structure's symmetry forbids. Where it makes a site's atoms differ, the largest is given. Vzz runs from +1.05 to +1.65 at Se2. An NQR line leaves out the hyperfine field of that order, which would split it.", "The remaining notes are on the crystal's structure and ground state.", "The ground state's band edges weren't searched for again with spin–orbit coupling, so its gap with that may be too wide."]}, "run_times": {"this_property": ["r²SCAN+rVV10 single point with electric field gradients (24 atoms, 64 k-points, spin-polarised): 12 min on 16 vCPUs (Intel Xeon)."]}}